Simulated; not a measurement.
{"formula": "CsTlBr4", "space_group": "P2_12_12_1", "property": "Raman spectrum", "method": {"name": "harmonic modes at Γ, from force constants by displacements in r²SCAN+rVV10, and Born charges and Raman tensors by perturbation theory in r²SCAN, with Placzek's formula for a powder's areas at 532 nm and 300 K, off resonance", "program": "The DFT code, with our own scripts for the modes, their symmetries and their areas", "known_error": "In our tests on 40 insulators, half of 110 measured Raman lines were met within 1.4%, and nine in ten within 7%; the line of largest area was the one that is measured strongest in 8 of 10 crystals (whose spectra we took from memory), and no efficiency was set against a measured one."}, "notes": ["Strongest means of largest area. Widths aren't calculated, and a narrow line may stand taller.", "Only a few kinds of bond are examined in naming a mode's motion, so it may also stretch others.", "Polar modes are given at their transverse frequencies, with only the Raman area that is scattered within about 15 cm⁻¹ of those. Their longitudinal and oblique waves scatter at other frequencies, and are left out of the lines, the total and the shares.", "The vibrations are calculated without spin–orbit coupling, which can shift them with such heavy atoms.", "Stability away from Γ wasn't calculated.", "The remaining notes are on the crystal's structure and ground state.", "The gap of a halide in r²SCAN+rVV10 is typically 25 to 35% too narrow, by our tests."], "caution": "Some of these results are doubtful; see the notes after them.", "values": {"lines_allowed_by_symmetry": 69, "strongest_line_cm-1": 172, "strongest_line_percent_of_area": 43, "strongest_line_efficiency_1e-9_per_cm_per_sr": 2100, "total_efficiency_1e-9_per_cm_per_sr": 4900, "lines": [{"frequency_cm-1": 15, "symmetry": "B1", "area_percent_of_strongest": null, "kinetic_energy_and_motion": "Br 39%, Tl 39%, Cs 22%; shifts TlBr₄ groups"}, {"frequency_cm-1": 15, "symmetry": "A", "area_percent_of_strongest": null, "kinetic_energy_and_motion": "Br 46%, Cs 29%, Tl 25%; shifts TlBr₄ groups"}, {"frequency_cm-1": 19, "symmetry": "A", "area_percent_of_strongest": null, "kinetic_energy_and_motion": "Br 46%, Tl 37%, Cs 17%; shifts TlBr₄ groups"}, {"frequency_cm-1": 21, "symmetry": "B1", "area_percent_of_strongest": null, "kinetic_energy_and_motion": "Br 40%, Tl 40%, Cs 20%; shifts TlBr₄ groups"}, {"frequency_cm-1": 22, "symmetry": "B3", "area_percent_of_strongest": null, "kinetic_energy_and_motion": "Tl 38%, Br 35%, Cs 27%"}, {"frequency_cm-1": 28, "symmetry": "B3", "area_percent_of_strongest": null, "kinetic_energy_and_motion": "Tl 48%, Br 46%; shifts TlBr₄ groups"}, {"frequency_cm-1": 28, "symmetry": "B2", "area_percent_of_strongest": null, "kinetic_energy_and_motion": "Tl 39%, Br 35%, Cs 26%; shifts TlBr₄ groups"}, {"frequency_cm-1": 29, "symmetry": "A", "area_percent_of_strongest": null, "kinetic_energy_and_motion": "Br 53%, Cs 26%, Tl 21%"}, {"frequency_cm-1": 33, "symmetry": "B2", "area_percent_of_strongest": null, "kinetic_energy_and_motion": "Br 52%, Cs 31%, Tl 17%"}, {"frequency_cm-1": 35, "symmetry": "B3", "area_percent_of_strongest": null, "kinetic_energy_and_motion": "Br 47%, Tl 28%, Cs 24%"}, {"frequency_cm-1": 35, "symmetry": "A", "area_percent_of_strongest": null, "kinetic_energy_and_motion": "Br 44%, Tl 35%, Cs 21%; shifts TlBr₄ groups"}, {"frequency_cm-1": 37, "symmetry": "B1", "area_percent_of_strongest": null, "kinetic_energy_and_motion": "Cs 48%, Br 31%, Tl 21%"}, {"frequency_cm-1": 37, "symmetry": "B2", "area_percent_of_strongest": null, "kinetic_energy_and_motion": "Br 48%, Tl 34%, Cs 18%"}, {"frequency_cm-1": 38, "symmetry": "A", "area_percent_of_strongest": null, "kinetic_energy_and_motion": "Br 70%, Cs 25%"}, {"frequency_cm-1": 39, "symmetry": "B2", "area_percent_of_strongest": null, "kinetic_energy_and_motion": "Br 51%, Cs 33%, Tl 16%"}, {"frequency_cm-1": 41, "symmetry": "B3", "area_percent_of_strongest": null, "kinetic_energy_and_motion": "Cs 49%, Br 48%"}, {"frequency_cm-1": 42, "symmetry": "B2", "area_percent_of_strongest": null, "kinetic_energy_and_motion": "Br 56%, Cs 29%"}, {"frequency_cm-1": 43, "symmetry": "B1", "area_percent_of_strongest": null, "kinetic_energy_and_motion": "Cs 54%, Br 35%"}, {"frequency_cm-1": 44, "symmetry": "A", "area_percent_of_strongest": null, "kinetic_energy_and_motion": "Br 64%, Cs 20%, Tl 17%"}, {"frequency_cm-1": 44, "symmetry": "B2", "area_percent_of_strongest": null, "kinetic_energy_and_motion": "Cs 54%, Br 32%"}, {"frequency_cm-1": 47, "symmetry": "B3", "area_percent_of_strongest": null, "kinetic_energy_and_motion": "Cs 59%, Br 25%, Tl 16%"}, {"frequency_cm-1": 47, "symmetry": "B1", "area_percent_of_strongest": null, "kinetic_energy_and_motion": "Cs 46%, Br 38%, Tl 16%"}, {"frequency_cm-1": 50, "symmetry": "A", "area_percent_of_strongest": 4, "kinetic_energy_and_motion": "Br 47%, Cs 45%"}, {"frequency_cm-1": 51, "symmetry": "B3", "area_percent_of_strongest": "<1", "kinetic_energy_and_motion": "Br 77%, Cs 16%"}, {"frequency_cm-1": 51, "symmetry": "B1", "area_percent_of_strongest": "<1", "kinetic_energy_and_motion": "Br 75%, Cs 16%; turns TlBr₄ groups"}, {"frequency_cm-1": 51, "symmetry": "B2", "area_percent_of_strongest": "<1", "kinetic_energy_and_motion": "Br 90%; turns TlBr₄ groups"}, {"frequency_cm-1": 53, "symmetry": "A", "area_percent_of_strongest": 14, "kinetic_energy_and_motion": "Br 48%, Cs 30%, Tl 22%"}, {"frequency_cm-1": 53, "symmetry": "B3", "area_percent_of_strongest": 1, "kinetic_energy_and_motion": "Br 60%, Cs 30%"}, {"frequency_cm-1": 57, "symmetry": "B1", "area_percent_of_strongest": 2, "kinetic_energy_and_motion": "Br 65%, Tl 22%"}, {"frequency_cm-1": 58, "symmetry": "A", "area_percent_of_strongest": 1, "kinetic_energy_and_motion": "Br 74%, Cs 19%; bends TlBr₄ groups"}, {"frequency_cm-1": 59, "symmetry": "B2", "area_percent_of_strongest": "<1", "kinetic_energy_and_motion": "Br 67%, Cs 19%"}, {"frequency_cm-1": 60, "symmetry": "B3", "area_percent_of_strongest": "<1", "kinetic_energy_and_motion": "Br 90%; turns TlBr₄ groups"}, {"frequency_cm-1": 61, "symmetry": "A", "area_percent_of_strongest": 19, "kinetic_energy_and_motion": "Br 75%, Tl 21%; bends TlBr₄ groups"}, {"frequency_cm-1": 62, "symmetry": "B3", "area_percent_of_strongest": 5, "kinetic_energy_and_motion": "Br 78%; bends TlBr₄ groups"}, {"frequency_cm-1": 62, "symmetry": "B2", "area_percent_of_strongest": 12, "kinetic_energy_and_motion": "Br 83%; bends TlBr₄ groups"}, {"frequency_cm-1": 62, "symmetry": "B1", "area_percent_of_strongest": 9, "kinetic_energy_and_motion": "Br 85%; bends TlBr₄ groups"}, {"frequency_cm-1": 64, "symmetry": "B1", "area_percent_of_strongest": 3, "kinetic_energy_and_motion": "Br 77%, Cs 22%; turns TlBr₄ groups"}, {"frequency_cm-1": 64, "symmetry": "A", "area_percent_of_strongest": 3, "kinetic_energy_and_motion": "Br 65%, Cs 34%"}, {"frequency_cm-1": 67, "symmetry": "A", "area_percent_of_strongest": 1, "kinetic_energy_and_motion": "Br 86%"}, {"frequency_cm-1": 67, "symmetry": "B3", "area_percent_of_strongest": "<1", "kinetic_energy_and_motion": "Br 74%, Cs 17%; bends TlBr₄ groups"}, {"frequency_cm-1": 68, "symmetry": "B2", "area_percent_of_strongest": 2, "kinetic_energy_and_motion": "Br 78%, Cs 17%"}, {"frequency_cm-1": 70, "symmetry": "B1", "area_percent_of_strongest": "<1", "kinetic_energy_and_motion": "Br 86%; bends TlBr₄ groups"}, {"frequency_cm-1": 70, "symmetry": "B2", "area_percent_of_strongest": 2, "kinetic_energy_and_motion": "Br 79%"}, {"frequency_cm-1": 72, "symmetry": "A", "area_percent_of_strongest": "<1", "kinetic_energy_and_motion": "Br 77%, Cs 18%; bends TlBr₄ groups"}, {"frequency_cm-1": 75, "symmetry": "B3", "area_percent_of_strongest": 1, "kinetic_energy_and_motion": "Br 81%, Cs 19%; bends TlBr₄ groups"}, {"frequency_cm-1": 80, "symmetry": "B1", "area_percent_of_strongest": 1, "kinetic_energy_and_motion": "Br 79%; bends TlBr₄ groups"}, {"frequency_cm-1": 82, "symmetry": "A", "area_percent_of_strongest": 10, "kinetic_energy_and_motion": "Br 93%; bends TlBr₄ groups"}, {"frequency_cm-1": 82, "symmetry": "B1", "area_percent_of_strongest": 2, "kinetic_energy_and_motion": "Br 93%; bends TlBr₄ groups"}, {"frequency_cm-1": 83, "symmetry": "B2", "area_percent_of_strongest": 4, "kinetic_energy_and_motion": "Br 92%; bends TlBr₄ groups"}, {"frequency_cm-1": 83, "symmetry": "B3", "area_percent_of_strongest": 8, "kinetic_energy_and_motion": "Br 97%; bends TlBr₄ groups"}, {"frequency_cm-1": 83, "symmetry": "B1", "area_percent_of_strongest": 5, "kinetic_energy_and_motion": "Br 91%; bends TlBr₄ groups"}, {"frequency_cm-1": 86, "symmetry": "B3", "area_percent_of_strongest": 1, "kinetic_energy_and_motion": "Br 80%; bends TlBr₄ groups"}, {"frequency_cm-1": 88, "symmetry": "B2", "area_percent_of_strongest": "<1", "kinetic_energy_and_motion": "Br 76%, Cs 20%; bends TlBr₄ groups"}, {"frequency_cm-1": 172, "symmetry": "A", "area_percent_of_strongest": 100, "kinetic_energy_and_motion": "Br 99%; stretches Tl–Br symmetrically"}, {"frequency_cm-1": 172, "symmetry": "B2", "area_percent_of_strongest": "<1", "kinetic_energy_and_motion": "Br 99%; stretches Tl–Br symmetrically"}, {"frequency_cm-1": 174, "symmetry": "B3", "area_percent_of_strongest": "<1", "kinetic_energy_and_motion": "Br 98%; stretches Tl–Br symmetrically"}, {"frequency_cm-1": 175, "symmetry": "B1", "area_percent_of_strongest": "<1", "kinetic_energy_and_motion": "Br 98%; stretches Tl–Br symmetrically"}, {"frequency_cm-1": 184, "symmetry": "A", "area_percent_of_strongest": 4, "kinetic_energy_and_motion": "Br 74%, Tl 26%; stretches Tl–Br antisymmetrically"}, {"frequency_cm-1": 184, "symmetry": "B3", "area_percent_of_strongest": "<1", "kinetic_energy_and_motion": "Br 75%, Tl 25%; stretches Tl–Br antisymmetrically"}, {"frequency_cm-1": 184, "symmetry": "B1", "area_percent_of_strongest": "<1", "kinetic_energy_and_motion": "Br 75%, Tl 25%; stretches Tl–Br antisymmetrically"}, {"frequency_cm-1": 184, "symmetry": "B2", "area_percent_of_strongest": "<1", "kinetic_energy_and_motion": "Br 74%, Tl 26%; stretches Tl–Br antisymmetrically"}, {"frequency_cm-1": 185, "symmetry": "B1", "area_percent_of_strongest": "<1", "kinetic_energy_and_motion": "Br 75%, Tl 25%; stretches Tl–Br antisymmetrically"}, {"frequency_cm-1": 185, "symmetry": "B2", "area_percent_of_strongest": "<1", "kinetic_energy_and_motion": "Br 73%, Tl 27%; stretches Tl–Br antisymmetrically"}, {"frequency_cm-1": 187, "symmetry": "A", "area_percent_of_strongest": 1, "kinetic_energy_and_motion": "Br 71%, Tl 29%; stretches Tl–Br antisymmetrically"}, {"frequency_cm-1": 188, "symmetry": "B3", "area_percent_of_strongest": 2, "kinetic_energy_and_motion": "Br 73%, Tl 27%; stretches Tl–Br antisymmetrically"}, {"frequency_cm-1": 201, "symmetry": "B1", "area_percent_of_strongest": "<1", "kinetic_energy_and_motion": "Br 69%, Tl 31%; stretches Tl–Br antisymmetrically"}, {"frequency_cm-1": 205, "symmetry": "A", "area_percent_of_strongest": 7, "kinetic_energy_and_motion": "Br 67%, Tl 33%; stretches Tl–Br antisymmetrically"}, {"frequency_cm-1": 205, "symmetry": "B2", "area_percent_of_strongest": "<1", "kinetic_energy_and_motion": "Br 67%, Tl 32%; stretches Tl–Br antisymmetrically"}, {"frequency_cm-1": 209, "symmetry": "B3", "area_percent_of_strongest": "<1", "kinetic_energy_and_motion": "Br 67%, Tl 33%; stretches Tl–Br antisymmetrically"}], "optical_modes_by_where_symmetry_allows_them": {"Raman": "18A", "Raman and infrared": "17B1 + 17B2 + 17B3"}, "mean_electronic_permittivity": 3.57}, "structure": {"cell": {"a": 6.71, "b": 7.519, "c": 17.479}, "sites": [["Cs", "4a", 0.0909, 0.0413, 0.3674], ["Tl", "4a", 0.0826, 0.033, 0.6308], ["Br", "4a", 0.042, 0.0371, 0.1575], ["Br", "4a", 0.0815, 0.3022, 0.9574], ["Br", "4a", 0.0808, 0.6046, 0.7382], ["Br", "4a", 0.0891, 0.3263, 0.5507]], "relaxed_in": "r²SCAN+rVV10", "starting_structure": "a calculated one from the Materials Project"}, "ground_state": {"method": "r²SCAN+rVV10", "program": "dft", "energy_above_hull_meV_per_atom": 4, "magnetic_order": "none"}, "notes_on_the_results": {"notes": ["Its lines under 50 cm⁻¹ aren't counted among the strongest, in the shares or in the efficiencies. They lie close to the laser's own line, and their areas go nearly as the inverse square of an unsure frequency. As calculated, and in percent of the strongest line above 50 cm⁻¹, those areas are under 1 at 15, 1 at 15, 10 at 19, under 1 at 21, 7 at 22, under 1 at 28, under 1 at 28, 4 at 29, under 1 at 33, 1 at 35, 3 at 35, under 1 at 37, under 1 at 37, 7 at 38, under 1 at 39, under 1 at 41, under 1 at 42, under 1 at 43, 2 at 44, under 1 at 44, under 1 at 47 and 2 at 47 cm⁻¹.", "In the vibration at 172 cm⁻¹, with the largest move of an atom taken as 0.1 Å, the first-order changes of length include +0.06 to +0.11 Å for Tl–Br (2.57 to 2.62 Å long, and changing most at 2.59) and −0.07 to +0.01 Å for Cs–Br (3.68 to 4.13 Å long, and changing most at 4.04).", "For the three strongest lines above 50 cm⁻¹, the sites with at least 15% of the kinetic energy are: Br3 (35%), Br1 (28%) and Br2 (23%) in the A line at 172 cm⁻¹; Br4 (30%), Br3 (28%) and Tl (21%) in the A line at 61 cm⁻¹; Cs (30%), Br2 (23%) and Tl (22%) in the A line at 53 cm⁻¹. An element's sites are numbered in the structure's order.", "With a least direct gap of only 2.13 eV in r²SCAN+rVV10, the Raman strengths are rough, and in our test a gap of 1.2 eV gave ZnO the wrong strongest line. They grow fast as a gap narrows, so any error in the gap shows in them, and a laser of 2.33 eV that is near the real gap, or above it, gives other strengths, by resonance.", "The lowest frequency is too near zero to tell whether the crystal would distort, since for such a vibration a real one under 20 cm⁻¹ can't be told from an imaginary one."]}, "run_times": {"this_property": ["r²SCAN+rVV10 finite-difference Γ-point phonons with their ground state (24 atoms, 18 k-points): 3.4 min on 16 vCPUs (AMD EPYC).", "r²SCAN DFPT permittivity and Born charges with their ground state (24 atoms, 18 k-points, further k-points of its own for the field's response): 30 s on 16 vCPUs (AMD EPYC).", "r²SCAN DFPT Raman tensors and χ⁽²⁾ with their ground state (24 atoms, 24 k-points, further k-points of its own for the field's response): 4.4 min on 16 vCPUs (AMD EPYC).", "Together these used 2.2 vCPU-hours."]}}